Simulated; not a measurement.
{"formula": "Ca3Si", "space_group": "Pnma", "property": "plasma frequency and Fermi velocity", "method": {"name": "r²SCAN", "program": "The DFT code and BoltzTraP2 26.3.1", "known_error": "In our tests on 28 metals, its plasma frequencies missed the measured ones by 13% in the median and were mostly too high, most of all in the magnets Fe and FeSn, at 1.7 and 2.6 times the measured."}, "notes": ["BoltzTraP2 interpolated the bands from 9520 irreducible k-points. The sums over the Fermi surface are at 300 K, without spin–orbit coupling. The plasma frequency is Drude's, unscreened. All electrons are taken to have one mean free path λ, which isn't calculated. Correlations that make electrons heavier are left out."], "caution": "Some of these results are doubtful; see the notes after them.", "structure": {"cell": {"a": 7.795, "b": 9.72, "c": 6.712}, "sites": [["Ca", "4c", 0.0349, 0.25, 0.1144], ["Ca", "8d", 0.1768, 0.0591, 0.677], ["Si", "4c", 0.3948, 0.25, 0.9649]], "relaxed_in": "r²SCAN", "starting_structure": "a calculated one from the Alexandria database"}, "values": {"plasma_frequency_eV": 0.69, "rms_fermi_velocity_1e5_m_per_s": 1.78, "resistivity_times_mean_free_path_1e-16_ohm_m2": 207, "lowest_plasma_frequency_eV": 0.46, "highest_plasma_frequency_eV": 0.86, "resistivity_times_mean_free_path_along_best_axis_1e-16_ohm_m2": 145, "resistivity_times_mean_free_path_along_worst_axis_1e-16_ohm_m2": 435}, "ground_state": {"method": "r²SCAN", "program": "dft", "energy_above_hull_meV_per_atom": 73, "magnetic_order": "none"}, "notes_on_the_results": {"notes": ["The plasma frequency is 0.86 eV along c, 0.69 along b and 0.46 along a, with a root mean square of 0.69. On their own k-mesh, these sums have 0.18 states per eV and atom at the Fermi level.", "The resistivity times λ is 145 × 10⁻¹⁶ Ω m² along c, 189 along b and 435 along a, with a harmonic mean of 207.", "In this method it has few carriers, whose number rests on a slight overlap of the bands, so these figures are only rough."]}, "run_times": {"this_property": ["r²SCAN single point with band energies, 20 runs (16 atoms, 96 k-points): from 14 s (bands at 36 k-points) to 99 s (bands at 320 k-points) on 16 vCPUs, summing to 18 min.", "BoltzTraP2, band interpolation and Boltzmann transport, 5 runs (16 atoms, 9 bands): from 2 s (36 irreducible k-points) to 13 s (1,323 irreducible k-points) on 4 vCPUs (AMD EPYC), summing to 25 s.", "BoltzTraP2, band interpolation and Boltzmann transport, 2 runs (16 atoms, 9 bands): 42 s (3,630 irreducible k-points) and 5.0 min (9,520 irreducible k-points) on 32 vCPUs.", "Together these used 7.8 vCPU-hours."]}}